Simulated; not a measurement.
{"formula": "ZnP2O6", "space_group": "Cc", "property": "relaxed structure and formation energy", "method": {"name": "r²SCAN", "program": "dft", "known_error": "On oxides and halides in our tests, it missed measured formation enthalpies by 0.07 eV per atom and volumes by 1% on average. Its competing phases and elements may have used one too. Put on one zero, their energies agreed within 0.13 meV per atom in nine of ten, but about one magnetic run in fifty ended in another state."}, "notes": ["A learned potential took the relaxation's first steps, and DFT finished it. No distortion of lower symmetry was looked for, except any that an order of spins or orbitals brings, so the crystal may be unstable against one.", "The hull is built from a list of measured and predicted phases of these elements, in the same method. Most of those were relaxed by a learned potential and then loosely by DFT, which in a few left the potential's cell as it was.", "A label such as Zn1 counts that element's sites, in the structure's order.", "The formation energy is relative to hcp Zn, black P (measured enthalpies usually start from red P or else from white P, which lies higher) and O₂ molecules.", "A real form can lie above another if it is made at high pressure or temperature. DFT can also misrank two forms, as r²SCAN puts rutile above anatase, and hcp Co above bcc.", "The gap in r²SCAN is typically 20 to 30% too narrow, by our tests."], "values": {"formation_energy_eV_per_atom": -2.204, "energy_above_hull_meV_per_atom": 15, "cohesive_energy_eV_per_atom": 5.01, "band_gap_eV": 5.65, "gap_is_direct": true, "least_direct_gap_eV": 5.65, "density_g_per_cm3": 3.11, "volume_Å3_per_atom": 13.25, "magnetic_order": "none", "dimensions_of_bonding": 3, "is_polar": true, "nearest_neighbours_Å": {"P–O": 1.48, "Zn–O": 1.91}, "neighbours": {"Zn1 and Zn2": "4 O at 1.91 to 1.96 Å [ZnO₄ tetrahedron, angles 98 to 120°]", "P1, P2, P3 and P4": "4 O at 1.48 to 1.61 Å", "O1, O2, O4 and O12": "2 P at 1.58 to 1.61 Å (132 to 139° apart)", "O3, O5, O6, O7, O8, O9, O10 and O11": "1 P at 1.48 to 1.49 Å and 1 Zn at 1.91 to 1.96 Å (P–O–Zn 131 to 155°)"}, "shortest_distances_of_other_pairs_Å": {"Zn–Zn": 3.64}, "lowest_mixture_of_other_formulas": [{"formula": "ZnP4O11", "space_group": "P2_1/c", "share_of_atoms": 0.593, "formation_energy_eV_per_atom": -2.181, "structure_is_from": "the Materials Project"}, {"formula": "Zn2P2O7", "space_group": "Pbcm", "share_of_atoms": 0.407, "formation_energy_eV_per_atom": -2.188, "structure_is_from": "the Materials Project"}], "energy_above_that_mixture_meV_per_atom": -20}, "measured": ["Measured at an unlisted temperature: a = 7.635 Å, b = 7.608 Å, c = 16.335 Å and β = 92.19° (Weil, Acta Crystallographica C, 2004; COD 2013738). The relaxed volume is 0.6% larger. In the measured cell, the relaxed fractional coordinates put every atom within 0.08 Å of its measured place.", "Measured on Zn(PO3)2 (amorphous): density 2.88 g/cm³ (melt-quenched glass).", "Measured on Zn(PO3)2 (phase not stated): formation enthalpy -497.9 kcal/mol (single crystal, 298.15 K).", "Measured on Zn(PO3)2 (phase not stated): formation enthalpy -497.9 kcal/mol, or -2.399 eV/atom (single crystal, 298.15 K).", "Measured: volume 13.17 Å³/atom (293 K, diffraction)."], "structure": {"cell": {"a": 7.658, "b": 7.628, "c": 16.346, "beta": 92.07}, "sites": [["Zn", "4a", 0, 0.0993, 0], ["Zn", "4a", 0.0896, 0.1937, 0.2155], ["P", "4a", 0.176, 0.2105, 0.7435], ["P", "4a", 0.1893, 0.4806, 0.3554], ["P", "4a", 0.4108, 0.0176, 0.9727], ["P", "4a", 0.4153, 0.2705, 0.108], ["O", "4a", 0.0016, 0.4328, 0.3895], ["O", "4a", 0.0361, 0.3027, 0.6817], ["O", "4a", 0.1177, 0.0316, 0.7657], ["O", "4a", 0.1542, 0.3242, 0.8235], ["O", "4a", 0.2195, 0.3607, 0.2857], ["O", "4a", 0.2204, 0.0371, 0.9563], ["O", "4a", 0.2331, 0.2084, 0.1201], ["O", "4a", 0.3212, 0.4926, 0.4238], ["O", "4a", 0.3515, 0.2314, 0.7088], ["O", "4a", 0.4501, 0.4618, 0.0974], ["O", "4a", 0.478, 0.1515, 0.506], ["O", "4a", 0.4881, 0.1711, 0.0307]], "relaxed_in": "r²SCAN", "before_relaxation": {"source": "a measured one from the Crystallography Open Database", "space_group": "Cc", "cell": {"a": 7.635, "b": 7.608, "c": 16.335, "beta": 92.19}, "sites": [["Zn", "4a", 0, 0.099, 0], ["Zn", "4a", 0.0937, 0.1907, 0.2171], ["P", "4a", 0.1789, 0.2155, 0.7446], ["P", "4a", 0.1891, 0.4798, 0.3571], ["P", "4a", 0.4102, 0.0176, 0.9739], ["P", "4a", 0.419, 0.2696, 0.1091], ["O", "4a", 0.0035, 0.4325, 0.3923], ["O", "4a", 0.0385, 0.3043, 0.6827], ["O", "4a", 0.1253, 0.0356, 0.766], ["O", "4a", 0.1518, 0.328, 0.824], ["O", "4a", 0.2191, 0.3576, 0.289], ["O", "4a", 0.2222, 0.0431, 0.9567], ["O", "4a", 0.236, 0.213, 0.1215], ["O", "4a", 0.3214, 0.4962, 0.4247], ["O", "4a", 0.3525, 0.2413, 0.7114], ["O", "4a", 0.4579, 0.4594, 0.0977], ["O", "4a", 0.4712, 0.1528, 0.5061], ["O", "4a", 0.4902, 0.1663, 0.0331]]}}, "notes_on_the_results": {"notes": ["Through its 4 O, each Zn shares corners with 4 P. Through its 4 O, each P shares corners with 2 Zn and 2 P (P–O–P 132 to 139°).", "The crystal lies 15 meV per atom above another structure of this formula, a measured one (COD 1007095) in space group C2/c. That structure has a formation energy of −2.219 eV per atom and 11.4 Å³ per atom, and is listed with 18 atoms in its primitive cell. On its own mesh of k-points, that structure's gap is 5.7 eV in r²SCAN.", "The Zn₂P₂O₇ in the mixture lies 3 meV per atom below a measured form, which is in space group C2/c (COD 2310787).", "The relaxed crystal is itself among the listed phases, one from the Materials Project, and the Materials Project or the COD lists a sample in its space group.", "No moments survive from a start with parallel spins.", "The band gap is direct, at Γ."]}, "run_times": {"relaxation_and_ground_state": ["The learned potential PET-MAD, first guess at the structure, which DFT may not use (36 atoms): 19 s on 4 vCPUs (AMD EPYC).", "r²SCAN single point, 2 runs (36 atoms): 15 s (18 k-points, spin-polarised) and 21 s (98 k-points) on 16 vCPUs (AMD EPYC).", "r²SCAN relaxation (36 atoms, 18 k-points, 6 steps): 13 s on 16 vCPUs (Intel Xeon).", "r²SCAN single point with band energies, 2 runs (36 atoms, 18 k-points): 12 s (bands at 16 k-points) and 25 s (bands at 47 k-points) on 16 vCPUs (AMD EPYC).", "Together these used 24 vCPU-minutes."]}}